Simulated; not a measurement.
{"material": "amorphous SiO₂/largely crystalline HfO₂ with an oxide layer of Pr", "family": "dipole layers between amorphous silica and largely crystalline hafnia", "design": {"dopant": "Pr", "codopant": null, "share": 50}, "added_cations_1e14_per_cm2": {"Pr": 7.26}, "method": "Learned potentials made this structure. NEP89 quenched the two films, and PET-MAD relaxed them, and then, with every mass set to 25 u, melted the middle of the stack at 5000 K, held it at 3200 K for 4.5 ps, cooled it to 1400 K in 9 ps and then to 100 K, and relaxed it. r²SCAN in our DFT code at 500 eV (PAW, Γ point, dipole correction) then relaxed it for up to 12 steps, towards 0.12 eV/Å. Atoms tagged 0 stayed where the potentials put them, and those tagged 2 moved as one body. The undoped stacks' and crystalline oxides' values were calculated beforehand in our DFT code, with the same PAW files. A threshold shift is the vacuum step of a blank, which is the same stack with a layer of HfO₂, less this stack's. The learned potential is poor for open 4f shells, so it melted La in place of Pr, and only the DFT relaxation tells the two apart. There Pr is trivalent, with its 4f electrons held in the core, so their levels are left out of the gap.", "check_against_measurements": "This method missed its check: for six elements, differences between mean shifts were 0.32 V off, where 0.25 was allowed and predicting no change gives 0.44. That supports a large change's direction, and not its size. The other quantities are unchecked. No measured shift was compared for Pr.", "limits": "There is no silicon channel, gate metal or fixed charge, and the layer was put at the interface by hand. The potentials have no explicit long-range electrostatics. PET-MAD's energies favour large dipoles more than r²SCAN's do, so it probably exaggerates differences between layers. The slab's free faces can set its gap. The melt's height is fixed by an assumed volume for each oxide, which the added thickness mostly repeats.", "note": "This is one small glass. Its step scatters from glass to glass by 0.6 to 1.2 V, depending on the layer, so only the mean of many is a prediction. A state's shares are as our DFT code divides it among the atoms, and another division would give other shares.", "caution": "Some of these results are doubtful; see the notes after them.", "zero_of_the_shifts": "The blank only adds HfO₂ to HfO₂, which should shift nothing, yet its vacuum step lies 0.26 ± 0.05 V from that of the stack with no layer, for an unknown cause. So the zero of these shifts is unsure by about that much, and those from the blank were mostly more negative than the measured ones.", "threshold_shift_of_all_cells_V": {"mean": -0.682, "standard_error": 0.071, "cells": 128, "mean_from_the_stack_with_no_layer": -0.417}, "r2SCAN": {"vacuum_step_hafnia_less_silica_eV": 0.468, "slab_gap_eV": 3.416, "highest_filled_state_shares": {"Si": 0.0, "O": 0.96, "Hf": 0.04, "Pr": 0.0}, "lowest_empty_state_shares": {"Si": 0.18, "O": 0.7, "Hf": 0.01, "Pr": 0.12}, "threshold_shift_V": -2.4, "largest_force_left_eV_per_angstrom": 0.082, "dopants": {"Pr": {"effective_coordination_number": 5.48, "oxygen_bond_angstrom": 2.41, "share_of_its_oxygens_on_Si": 0.19, "share_of_its_oxygens_on_Hf": 0.67}}, "Si_O_Si_bridges": 46, "oxygens_on_one_Si": 4, "O_O_bonds": 0}, "structure_from_the_learned_potentials": {"cell_angstrom": [10.5, 10.5, 30.0], "elements": "Si O O O O Si Si O O O Si O Si O O Si Si O Si Si O O O O O O O Si O O Si O O O O O O O Si O Si Si O O Si O Si O O O O Si O O O O Si O O O Si O O Si O O Si O O Si Si Si O Hf Hf O O O O O O O O Hf O Hf O O O O O Hf O Hf O Hf O O O O O Hf Hf O O Hf Hf O O O O O Hf Hf O O O O Hf Hf O O O O Hf Hf O O O O Hf Hf O O Hf Hf O Hf Hf O O O Hf O O Pr O Pr Pr O O Pr O O Pr O O O Pr O O Pr Pr O", "tags": "00000101101101110010101010110010110000110110010101101101111000011010010022122212111111222121212112212111221211122211112212211211122222211221221111111111111111111111", "positions_angstrom": [[2.89, 8.423, 6.017], [7.888, 6.806, 6.365], [8.286, 2.009, 7.344], [9.665, 8.575, 5.869], [4.387, 8.602, 5.442], [7.031, 2.362, 13.458], [6.776, 9.222, 8.899], [4.116, 3.436, 10.049], [10.355, 4.935, 12.789], [8.072, 8.752, 8.035], [10.434, 10.173, 12.611], [9.877, 3.385, 10.189], [1.938, 3.24, 7.084], [7.35, 10.455, 9.838], [10.21, 8.825, 18.818], [9.408, 4.977, 9.981], [1.843, 8.073, 8.558], [3.144, 2.26, 6.604], [8.084, 8.146, 13.392], [1.388, 6.0, 6.559], [6.177, 2.149, 10.659], [4.971, 0.527, 5.852], [1.483, 9.499, 12.303], [1.742, 9.541, 5.66], [8.283, 5.199, 11.133], [8.966, 5.626, 8.554], [0.169, 5.914, 10.42], [8.696, 5.09, 12.722], [0.643, 9.047, 8.017], [0.4, 2.81, 6.78], [0.1, 1.883, 10.32], [2.182, 4.626, 6.321], [3.957, 8.292, 11.975], [7.852, 3.832, 13.318], [7.006, 9.18, 5.607], [5.868, 2.868, 6.296], [1.496, 6.551, 8.09], [10.315, 5.756, 6.261], [2.313, 8.232, 11.699], [6.002, 8.279, 10.023], [8.16, 8.385, 6.44], [6.765, 0.753, 11.131], [7.64, 1.198, 12.412], [10.125, 0.452, 6.389], [8.85, 5.644, 6.93], [1.706, 2.085, 10.71], [0.329, 9.528, 6.479], [2.147, 8.228, 10.105], [4.987, 1.571, 8.356], [7.372, 1.872, 14.945], [1.735, 6.866, 12.353], [9.874, 1.693, 7.361], [10.144, 0.735, 11.372], [5.495, 10.318, 11.63], [2.157, 7.042, 5.582], [7.681, 8.662, 14.854], [5.5, 8.682, 11.519], [2.159, 4.532, 11.303], [9.275, 8.963, 12.603], [5.635, 9.435, 7.772], [4.702, 1.822, 6.763], [6.578, 3.609, 8.658], [3.113, 8.473, 7.634], [0.982, 5.549, 11.771], [0.041, 0.393, 14.006], [1.97, 3.516, 8.669], [2.508, 3.42, 10.178], [10.328, 1.296, 8.846], [8.047, 4.34, 6.466], [5.426, 2.74, 9.403], [7.188, 3.207, 7.188], [5.518, 9.542, 6.158], [3.488, 2.127, 22.731], [10.487, 0.657, 24.124], [0.23, 4.658, 17.187], [6.983, 2.127, 22.735], [5.232, 4.614, 24.5], [5.238, 7.056, 24.551], [5.322, 8.73, 20.836], [5.239, 9.864, 24.497], [3.811, 6.289, 18.644], [8.76, 1.725, 17.154], [8.718, 8.723, 20.933], [3.435, 10.15, 20.467], [1.727, 8.81, 20.827], [10.483, 4.991, 20.486], [10.484, 4.655, 22.543], [10.482, 7.378, 22.738], [10.492, 9.906, 22.539], [1.748, 0.822, 20.722], [1.74, 9.861, 24.494], [5.331, 7.564, 19.048], [3.484, 4.656, 22.545], [3.543, 5.066, 20.33], [10.485, 2.13, 22.737], [6.999, 4.911, 20.399], [5.372, 5.219, 15.707], [3.485, 7.376, 22.741], [8.733, 4.614, 24.499], [8.751, 6.068, 20.717], [6.989, 7.374, 22.732], [1.736, 2.306, 19.292], [8.694, 7.521, 19.273], [1.826, 5.636, 16.612], [1.739, 1.803, 24.547], [3.488, 0.657, 24.122], [5.252, 2.244, 19.186], [8.731, 7.059, 24.558], [10.146, 6.146, 18.511], [1.41, 2.916, 17.185], [8.686, 3.491, 20.886], [3.491, 9.901, 22.54], [6.986, 5.908, 24.128], [8.734, 3.244, 23.026], [9.268, 4.584, 15.965], [5.306, 6.075, 20.636], [2.857, 1.598, 15.313], [3.526, 3.621, 18.87], [6.984, 0.659, 24.126], [8.735, 8.494, 23.023], [5.21, 0.771, 20.63], [1.733, 4.611, 24.499], [8.739, 9.867, 24.491], [6.944, 0.993, 18.867], [8.759, 2.138, 19.199], [1.734, 8.492, 23.023], [10.367, 3.618, 18.996], [1.745, 9.573, 16.761], [5.365, 8.313, 17.002], [5.233, 1.808, 24.553], [5.234, 3.246, 23.026], [5.238, 8.492, 23.024], [1.729, 7.053, 24.553], [6.986, 9.904, 22.542], [10.48, 5.907, 24.129], [6.974, 10.128, 20.453], [1.712, 3.544, 20.884], [1.736, 3.245, 23.023], [3.482, 5.906, 24.13], [0.125, 1.061, 18.867], [8.733, 1.807, 24.553], [6.986, 4.652, 22.544], [0.056, 10.079, 20.401], [7.052, 3.547, 18.83], [5.282, 3.538, 20.822], [7.185, 3.905, 16.38], [4.704, 9.836, 14.688], [3.522, 3.865, 16.428], [3.754, 0.913, 13.44], [3.684, 8.967, 18.868], [7.162, 8.885, 18.843], [5.44, 7.469, 15.061], [6.592, 8.12, 12.578], [1.711, 6.002, 20.281], [0.505, 0.913, 16.214], [8.767, 0.718, 20.619], [7.049, 6.306, 18.756], [5.436, 2.474, 13.301], [3.818, 10.328, 16.837], [5.318, 2.158, 17.08], [8.354, 6.515, 13.44], [7.181, 0.209, 16.552], [1.764, 7.577, 18.322], [3.411, 1.123, 18.862]]}, "structure_after_r2SCAN": {"cell_angstrom": [10.5, 10.5, 30.0], "elements": "Si O O O O Si Si O O O Si O Si O O Si Si O Si Si O O O O O O O Si O O Si O O O O O O O Si O Si Si O O Si O Si O O O O Si O O O O Si O O O Si O O Si O O Si O O Si Si Si O Hf Hf O O O O O O O O Hf O Hf O O O O O Hf O Hf O Hf O O O O O Hf Hf O O Hf Hf O O O O O Hf Hf O O O O Hf Hf O O O O Hf Hf O O O O Hf Hf O O Hf Hf O Hf Hf O O O Hf O O Pr O Pr Pr O O Pr O O Pr O O O Pr O O Pr Pr O", "tags": "00000101101101110010101010110010110000110110010101101101111000011010010022122212111111222121212112212111221211122211112212211211122222211221221111111111111111111111", "positions_angstrom": [[2.89, 8.423, 6.017], [7.888, 6.806, 6.365], [8.286, 2.009, 7.344], [9.665, 8.575, 5.869], [4.387, 8.602, 5.442], [7.182, 2.301, 13.478], [6.776, 9.222, 8.899], [4.141, 3.499, 9.995], [10.429, 4.905, 12.754], [8.072, 8.752, 8.035], [10.629, 10.198, 12.634], [9.939, 3.389, 10.176], [1.938, 3.24, 7.084], [7.333, 10.487, 9.795], [10.697, 8.989, 18.804], [9.446, 4.979, 9.982], [1.843, 8.073, 8.558], [3.144, 2.26, 6.604], [8.275, 8.166, 13.363], [1.388, 6.0, 6.559], [6.115, 2.125, 10.677], [4.971, 0.527, 5.852], [1.675, 9.531, 12.271], [1.742, 9.541, 5.66], [8.33, 5.177, 11.137], [8.966, 5.626, 8.554], [0.199, 5.934, 10.402], [8.775, 5.076, 12.724], [0.643, 9.047, 8.017], [0.4, 2.81, 6.78], [0.159, 1.884, 10.319], [2.182, 4.626, 6.321], [4.066, 8.202, 11.896], [7.95, 3.824, 13.344], [7.006, 9.18, 5.607], [5.868, 2.868, 6.296], [1.496, 6.551, 8.09], [10.315, 5.756, 6.261], [2.426, 8.212, 11.683], [6.076, 8.257, 10.028], [8.16, 8.385, 6.44], [6.789, 0.761, 11.125], [7.758, 1.218, 12.321], [10.125, 0.452, 6.389], [8.85, 5.644, 6.93], [1.773, 2.093, 10.682], [0.329, 9.528, 6.479], [2.177, 8.209, 10.093], [4.987, 1.571, 8.356], [7.672, 1.812, 14.909], [1.778, 6.881, 12.339], [9.874, 1.693, 7.361], [10.272, 0.734, 11.387], [5.564, 10.286, 11.65], [2.157, 7.042, 5.582], [7.914, 8.699, 14.822], [5.607, 8.65, 11.545], [2.204, 4.564, 11.27], [9.479, 8.98, 12.598], [5.635, 9.435, 7.772], [4.702, 1.822, 6.763], [6.578, 3.609, 8.658], [3.113, 8.473, 7.634], [1.024, 5.571, 11.749], [0.339, 0.421, 14.014], [1.97, 3.516, 8.669], [2.541, 3.442, 10.165], [10.328, 1.296, 8.846], [8.047, 4.34, 6.466], [5.431, 2.741, 9.405], [7.188, 3.207, 7.188], [5.518, 9.542, 6.158], [3.983, 2.306, 22.69], [10.982, 0.836, 24.083], [0.686, 4.822, 17.14], [7.478, 2.305, 22.694], [5.728, 4.793, 24.46], [5.734, 7.234, 24.51], [5.834, 8.907, 20.788], [5.734, 10.042, 24.456], [4.302, 6.476, 18.618], [9.202, 1.854, 17.115], [9.192, 8.9, 20.894], [3.892, 10.326, 20.429], [2.214, 8.988, 20.784], [10.978, 5.171, 20.456], [10.98, 4.833, 22.503], [10.977, 7.557, 22.697], [10.988, 10.084, 22.498], [2.217, 1.012, 20.689], [2.235, 10.04, 24.454], [5.798, 7.745, 19.044], [3.98, 4.834, 22.504], [4.032, 5.231, 20.281], [10.98, 2.308, 22.696], [7.479, 5.089, 20.346], [5.798, 5.23, 15.7], [3.981, 7.554, 22.7], [9.228, 4.793, 24.458], [9.244, 6.24, 20.676], [7.485, 7.553, 22.691], [2.208, 2.476, 19.254], [9.187, 7.694, 19.242], [2.319, 5.75, 16.579], [2.235, 1.981, 24.506], [3.983, 0.835, 24.081], [5.712, 2.385, 19.164], [9.227, 7.237, 24.518], [10.637, 6.321, 18.458], [1.819, 3.056, 17.141], [9.151, 3.667, 20.83], [3.987, 10.079, 22.499], [7.481, 6.087, 24.087], [9.229, 3.423, 22.985], [9.713, 4.72, 15.931], [5.784, 6.251, 20.616], [3.188, 1.678, 15.333], [4.012, 3.782, 18.787], [7.48, 0.838, 24.085], [9.23, 8.673, 22.982], [5.67, 0.942, 20.6], [2.228, 4.789, 24.458], [9.235, 10.046, 24.45], [7.438, 1.199, 18.909], [9.249, 2.318, 19.181], [2.23, 8.67, 22.982], [10.854, 3.795, 18.97], [2.106, 9.703, 16.797], [5.865, 8.621, 17.003], [5.728, 1.986, 24.513], [5.73, 3.425, 22.985], [5.734, 8.671, 22.984], [2.224, 7.232, 24.512], [7.481, 10.083, 22.502], [10.976, 6.085, 24.088], [7.476, 10.304, 20.438], [2.224, 3.727, 20.832], [2.232, 3.423, 22.983], [3.978, 6.085, 24.09], [0.592, 1.229, 18.824], [9.229, 1.986, 24.512], [7.482, 4.831, 22.503], [0.539, 10.248, 20.367], [7.523, 3.735, 18.736], [5.767, 3.713, 20.76], [7.654, 3.853, 16.3], [4.664, 9.612, 14.561], [3.957, 3.88, 16.381], [3.84, 0.804, 13.423], [4.139, 9.127, 18.84], [7.699, 9.115, 18.775], [5.797, 7.524, 15.137], [6.752, 8.143, 12.574], [2.2, 6.18, 20.246], [0.9, 1.058, 16.243], [9.272, 0.904, 20.601], [7.516, 6.524, 18.752], [5.588, 2.35, 13.358], [4.192, 10.42, 16.801], [5.793, 2.112, 17.044], [8.488, 6.529, 13.408], [7.579, 0.258, 16.715], [2.222, 7.716, 18.306], [3.867, 1.282, 18.813]]}, "notes_on_the_results": {"known_limit": "Where our DFT code holds a lanthanide's 4f shell in the core, it uses pslibrary's PAW files with an added f projector. That projector was set by agreement with VASP, so a repeat in VASP isn't wholly independent. "}, "run_times": ["melt and quench of 2 cells with the learned potential PET-MAD, 64 runs (164 atoms): 1,977 to 4,476 s each on 4 vCPUs (AMD EPYC, Intel Xeon).", "r²SCAN relaxation in our DFT code, 128 runs (164 atoms): 141 to 1,120 s each on 16 vCPUs (AMD EPYC, Intel Xeon).", "HSE06 single point in our DFT code, 4 runs (164 atoms): 504 to 854 s each on 16 vCPUs (AMD EPYC, Intel Xeon)."]}